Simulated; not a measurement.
{"formula": "TlSrPuBr6", "space_group": "P-31c", "property": "magnetic ground state among collinear orders", "method": {"name": "r²SCAN+rVV10", "program": "dft", "known_error": "On compounds of Ce, Yb and the actinides in our tests, it told rightly whether a magnet has a net moment or is an antiferromagnet in 29 of 41, and gave moments to 30 of 43 that have no magnetic order."}, "notes": ["The moments are spins alone, and a site's is that within a sphere whose radius is about 0.4 of its atom's shortest bond.", "The values with spin–orbit coupling rest on a further run, with no atom moved and the spins started along c. All the others leave it out. A small change in an actinide's spin doesn't show that the coupling matters little.", "A partly filled 5f shell has several states in r²SCAN, and a calculation can end in one that is up to 0.1 eV per atom above the lowest, with another gap and another ranking of the magnetic orders.", "The moments on plutonium are the spins alone, without the orbital moment, which opposes the spin and is usually as large or larger. The real moments on plutonium, and their order, may be quite different, or they may vanish. With five 5f electrons plutonium's real moment is about 1 μB at most, and with six it is zero, so a larger spin here doesn't mean a larger real moment.", "r²SCAN puts the filled 5f levels of plutonium too high and the empty ones too low, so the real gap may be much wider than r²SCAN's, as it was by 1.5 to 2 eV in our tests of three dioxides.", "With spin–orbit coupling a gap in r²SCAN+rVV10 is usually too narrow, so it needn't be nearer the real one than the gap without."], "caution": "Some of these results are doubtful; see the notes after them.", "structure": {"cell": {"a": 7.713, "c": 13.308}, "sites": [["Tl", "2b", 0, 0, 0], ["Sr", "2c", "1/3", "2/3", 0.25], ["Pu", "2d", "2/3", "1/3", 0.25], ["Br", "12i", 0.0156, 0.3718, 0.627]], "relaxed_in": "r²SCAN+rVV10", "starting_structure": "a calculated one from the Alexandria database"}, "values": {"magnetic_order": "ferromagnetic", "kind_of_order_is_decided_in_this_method": false, "net_moment_μB_per_formula_unit": 5.0, "magnetisation_T": 0.17, "site_moments_μB": {"Pu": 4.8}, "with_spin_orbit": {"sizes_of_spin_moments_μB": {"Pu": 4.64}, "net_spin_moment_μB_per_formula_unit": 4.86}, "without_it_on_the_same_k_points": {"sizes_of_spin_moments_μB": {"Pu": 4.8}, "net_spin_moment_μB_per_formula_unit": 5.0}, "list_of_orders_from_another_structure_or_filling": [{"order": "spins opposed in none of the Pu–Pu pairs at 7.70 Å and half at 7.99 Å", "energy_meV_per_magnetic_atom": -0.3}, {"order": "parallel spins", "energy_meV_per_magnetic_atom": 0}, {"order": "spins opposed in half of the Pu–Pu pairs at 7.70 Å and none at 7.99 Å", "energy_meV_per_magnetic_atom": 0.1}, {"order": "spins opposed in none of the Pu–Pu pairs at 7.70 Å and all at 7.99 Å", "energy_meV_per_magnetic_atom": 0.3}, {"order": "spins opposed in all of the Pu–Pu pairs at 7.70 Å and none at 7.99 Å", "energy_meV_per_magnetic_atom": 13.2}]}, "ground_state": {"method": "r²SCAN+rVV10", "program": "dft", "energy_above_hull_meV_per_atom": 65}, "notes_on_the_results": {"notes": ["By their coarse meshes of k-points, the list's energies can be several meV off.", "The runs in the list of orders had another structure, spin state or filling of the orbitals than the ground state, so their energies don't measure the coupling of its spins.", "The magnetic order is undecided, since the lowest states are too close to rank with confidence. One of them has opposed spins and no net moment, and the values are for another.", "This is the lowest state found from 14 collinear starts. The list's distances and energies, per Pu, are from rougher runs with fewer k-points, on one structure close to the final one. With the two compared states relaxed and with the full k-points, the best other state lies within 0.1 meV per Pu of it. The list leaves out further states, from +13.2 up.", "Parallel spins gain 278 meV per Pu on leaving the crystal's symmetry, under which the electrons share a degenerate level's orbitals equally. That comes from filling some of those orbitals rather than others, together with the distortion, and mostly from the filling if the atoms hardly move.", "Spin–orbit coupling, which the search of orders leaves out, splits an f shell's levels by itself, so the real crystal may gain nothing by distorting.", "A distortion to a lower symmetry strains the crystal by up to 0.3% and shifts atoms by up to 0.02 Å, which is averaged out in the structure that is given."]}}